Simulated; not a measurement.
{"formula": "RbK2In3Br6", "space_group": "C2/m", "property": "spin–orbit splittings at the band edges", "method": {"name": "r²SCAN with spin–orbit coupling", "program": "dft", "known_error": "In our tests on 11 semiconductors with no atom heavier than tellurium, r²SCAN's split-off energies were typically 5% under the measured ones (in Carrier and Wei, arXiv:cond-mat/0403409), while its gaps are usually too narrow, and its spin splittings have had only one test against measurement (Sakano et al., arXiv:1205.3005)."}, "notes": ["The bands, and so the gap, were made self-consistent with spin–orbit coupling, with no atom moved.", "The crystal has an inversion, which with time reversal keeps every level twofold, so no band's spins are split.", "Coordinates of k are in the reciprocal axes of the conventional cell.", "The remaining notes are on the crystal's structure and ground state.", "The gap of a halide in r²SCAN+rVV10 is typically 25 to 35% too narrow, by our tests."], "values": {"r²SCAN_gap_without_the_coupling_eV": 2.92, "r²SCAN_gap_with_the_coupling_eV": 2.89, "valence_top_at": "zone-boundary point k = (0.5, 0.5, −0.5)", "conduction_bottom_at": "zone-boundary point k = (1, 0, −0.5)", "valence_spin_splitting_meV": 0, "valence_spin_splitting_coefficient_α_eV_Å": 0, "conduction_spin_splitting_meV": 0, "conduction_spin_splitting_coefficient_α_eV_Å": 0}, "structure": {"cell": {"a": 20.391, "b": 4.663, "c": 9.387, "beta": 103.05}, "sites": [["Rb", "2a", 0, 0, 0], ["K", "4i", 0.3317, 0, 0.6602], ["In", "2c", 0, 0, 0.5], ["In", "4i", 0.3331, 0, 0.1664], ["Br", "4i", 0.1686, 0, 0.5864], ["Br", "4i", 0.1733, 0, 0.0967], ["Br", "4i", 0.4941, 0, 0.7408]], "relaxed_in": "r²SCAN+rVV10", "starting_structure": "a calculated one from the Alexandria database"}, "ground_state": {"method": "r²SCAN+rVV10", "program": "dft", "energy_above_hull_meV_per_atom": 53, "magnetic_order": "none"}, "notes_on_the_results": {"notes": ["Without the coupling, the valence edge at the zone-boundary point k = (0.5, 0.5, −0.5) has three levels within 229 meV. With it, the second pair of levels there lies 221 meV lower than the first, and the third 230 meV lower. The closest fit to one threefold level has a split-off energy of 8.2 meV. That doesn't count as a value, since unrelated levels can fit so small an energy by chance.", "Without the coupling, the conduction edge isn't a threefold level that lies clear of the other bands, so it gets no split-off energy."]}, "run_times": {"this_property": ["r²SCAN single point, 2 runs (12 atoms): 9 s (25 k-points) and 20 s (96 k-points) on 4 vCPUs (Intel Xeon).", "r²SCAN single point with band energies, 2 runs (12 atoms, 25 k-points): 12 s (bands at 63 k-points) and 16 s (bands at 46 k-points) on 16 vCPUs (Intel Xeon).", "r²SCAN single point with band energies (12 atoms, 25 k-points, bands at 15 k-points): 12 s on 4 vCPUs (Intel Xeon).", "r²SCAN+SOC single point with band energies (12 atoms, 25 k-points, with a search for the band edges over many further k-points): 24 s on 16 vCPUs (Intel Xeon).", "Together these used 17 vCPU-minutes."]}}